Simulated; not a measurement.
{"material": "amorphous P₂O₅ on monolayer WSe₂", "family": "amorphous insulators on monolayer channels", "design": {"channel": "WSe2", "host": "P", "guest": null, "share": 0.3, "nitrogen": 0}, "what": "one periodic stack of amorphous P₂O₅ and monolayer WSe₂, with two interfaces", "formula": "W12H8O99P38Se24", "method": "A stack is periodic, with one perfect trigonal prismatic sheet of 12 formula units between the two faces of a film of the insulator. The film was melted and quenched alone by the learned potential PET-MAD, with every mass set to 25 u, and four hydrogens on each face, which extra anions balance (two H₂O in an oxide). Restraints kept it within 21 Å, the anions apart, and each hydrogen on an anion near its face. That potential, with D3's dispersion, laid the sheet on the film and set the stack's height. Then r²SCAN+rVV10 relaxed its atoms for up to about eight steps at Γ, and r²SCAN at one other k-point lined up the sheet and the film's middle by the potentials at their atoms. The insulator's edges are medians over 6 cells of the glass alone, which PET-MAD quenched and r²SCAN relaxed. They are from PBE0 with 1/ε∞ of exact exchange, in one snapshot of PET-MAD's zero-point and 300 K vibrations. The sheet is cut from the 2H crystal, as r²SCAN+rVV10 relaxes that. Its edges are the free sheet's in HSE06, each moved as spin–orbit coupling moves r²SCAN's. The code is our DFT code, but for the crystal, the spin–orbit shifts and the glass's ε∞, which are VASP's.", "check_against_measurements": {"summary": "This method failed its check, against 20 barriers for holes by photoemission on MoS₂ and WS₂ of one or more layers. A change of insulator was 1.31 eV off (root mean square), where 0.5 was allowed and predicting no change gives 1.28. The values were 1.0 eV off, and the worst, one each of TiO₂ and ZnO, 2.5 eV. Three changes of channel on silica were 0.95 eV off, against 0.57. Six conduction edges by internal photoemission were from 0.4 eV too low to 1.4 eV too high. These figures are from before hydrogen was tethered to the anions in the melt. The channel's gap, which the barrier for electrons subtracts, is unchecked, as are the density, the permittivity and the bonds.", "properties": {}}, "caveats": ["The barriers rest on the dipoles of the film's faces, which the potential and the assumed amount of hydrogen set, and the standard errors leave that out. The potential feels no long-range field, and nothing keeps a film unpolarised. So a stack's barriers are for the film's middle, between faces whose own can differ by 2 eV. An insulator that is grown on a sheet may meet it quite differently, and its screening of the sheet's gap isn't included.", "A stack has a gap if r²SCAN gives it over 0.3 eV at its one k-point. The others are averaged in, and the mean is unsound if they are the majority.", "By our own rule, a cell is partly crystallised if its cations' strongest Bragg peak is over half a perfect crystal's. Glassy ones have 0.15 to 0.4 of it, and some lie between.", "The hybrid's gaps of these glasses can miss those of real films by about 2 eV either way. Silica's is 9.9 eV against a measured 8.9 (Afanas'ev and Stesmans, 2000).", "The quick quench leaves defects in some films, such as molecules of water, or silicon with under four anions."], "this_stack": {"electron_barrier_ev": 1.633, "hole_barrier_ev": 5.512, "r2scan_gap_at_one_k_point_ev": 2.292}, "mean_of_all_stacks": {"electron_barrier_ev": 1.637, "hole_barrier_ev": 5.508, "percent_with_a_gap": 87.5}, "partly_crystallised": false, "strongest_bragg_peak_of_the_cations": 0.288, "closest_pair_across_without_hydrogen": {"atoms": "Se–O", "angstrom": 3.01}, "hydrogens_on_no_anion": 0, "quench_ps": 14.1, "structure_from_learned_potential": {"lattice_angstrom": [[11.424, 0.0, 0.0], [-5.712, 9.894, 0.0], [0.0, 0.0, 28.324]], "sites_fractional": [["W", 0.1581, 0.6694, 0.0556], ["Se", 0.8259, 0.3393, 0.9979], ["Se", 0.8238, 0.3369, 0.1142], ["W", 0.3248, 0.0026, 0.0552], ["Se", 0.9916, 0.6695, 0.9968], ["Se", 0.9922, 0.6707, 0.1146], ["W", 0.1574, 0.1691, 0.0559], ["Se", 0.8246, 0.8364, 0.9968], ["Se", 0.8247, 0.8362, 0.1142], ["W", 0.3247, 0.5031, 0.0555], ["Se", 0.9909, 0.1695, 0.9976], ["Se", 0.9909, 0.1696, 0.1146], ["W", 0.4918, 0.8361, 0.0554], ["Se", 0.1581, 0.5025, 0.9969], ["Se", 0.1587, 0.5034, 0.1146], ["W", 0.4912, 0.3362, 0.0553], ["Se", 0.1582, 0.0036, 0.9967], ["Se", 0.1579, 0.0021, 0.1139], ["W", 0.6577, 0.6698, 0.0555], ["Se", 0.3237, 0.3353, 0.9971], ["Se", 0.3248, 0.3363, 0.1141], ["W", 0.8243, 0.0028, 0.0558], ["Se", 0.4912, 0.6689, 0.9967], ["Se", 0.4913, 0.6697, 0.1143], ["W", 0.659, 0.1702, 0.0551], ["Se", 0.3249, 0.8356, 0.9966], ["Se", 0.3252, 0.8367, 0.114], ["W", 0.8251, 0.5045, 0.056], ["Se", 0.4919, 0.1699, 0.9964], ["Se", 0.4923, 0.1694, 0.1133], ["W", 0.9914, 0.8361, 0.0554], ["Se", 0.6579, 0.5031, 0.997], ["Se", 0.657, 0.503, 0.1144], ["W", 0.9912, 0.3369, 0.0561], ["Se", 0.6589, 0.0031, 0.9965], ["Se", 0.658, 0.0034, 0.1142], ["O", 0.2532, 0.1276, 0.7809], ["O", 0.2124, 0.6553, 0.6993], ["O", 0.746, 0.6799, 0.3539], ["O", 0.2933, 0.5071, 0.7404], ["O", 0.9666, 0.384, 0.8329], ["O", 0.6605, 0.0927, 0.6], ["O", 0.8355, 0.0907, 0.7558], ["P", 0.8375, 0.7443, 0.5407], ["O", 0.085, 0.4741, 0.3484], ["P", 0.2425, 0.5848, 0.3599], ["O", 0.1065, 0.1535, 0.3988], ["O", 0.4535, 0.4997, 0.319], ["O", 0.5063, 0.8159, 0.3933], ["O", 0.7406, 0.395, 0.7552], ["P", 0.4981, 0.7707, 0.4958], ["O", 0.738, 0.4251, 0.3488], ["O", 0.8057, 0.6502, 0.6786], ["P", 0.3033, 0.9827, 0.3279], ["O", 0.7821, 0.9082, 0.6931], ["P", 0.4348, 0.3949, 0.2788], ["O", 0.5527, 0.2356, 0.6042], ["P", 0.1177, 0.0637, 0.3661], ["P", 0.6648, 0.3493, 0.6324], ["O", 0.0239, 0.5564, 0.547], ["P", 0.0409, 0.3958, 0.3001], ["O", 0.7912, 0.8127, 0.2758], ["P", 0.0986, 0.5305, 0.8343], ["P", 0.9258, 0.8405, 0.7792], ["O", 0.3973, 0.3359, 0.389], ["O", 0.1157, 0.3103, 0.3049], ["O", 0.7186, 0.0991, 0.6843], ["P", 0.2274, 0.3779, 0.7058], ["O", 0.2035, 0.536, 0.8655], ["O", 0.446, 0.4445, 0.2309], ["P", 0.239, 0.4417, 0.6038], ["O", 0.1232, 0.483, 0.6101], ["O", 0.8713, 0.9307, 0.808], ["O", 0.1399, 0.07, 0.8594], ["O", 0.4952, 0.8076, 0.5498], ["O", 0.0204, 0.9055, 0.3751], ["O", 0.4389, 0.0152, 0.3388], ["O", 0.5899, 0.5029, 0.7415], ["O", 0.8263, 0.8527, 0.5193], ["P", 0.5324, 0.8039, 0.7785], ["O", 0.607, 0.3866, 0.4677], ["P", 0.2225, 0.6353, 0.4604], ["P", 0.8057, 0.7125, 0.3017], ["O", 0.2944, 0.4898, 0.382], ["O", 0.2241, 0.6545, 0.4047], ["O", 0.5817, 0.8526, 0.8255], ["O", 0.0416, 0.6251, 0.8496], ["P", 0.7366, 0.6312, 0.6338], ["O", 0.1086, 0.1782, 0.2294], ["P", 0.0348, 0.7786, 0.3593], ["O", 0.8135, 0.2497, 0.9027], ["P", 0.6395, 0.6206, 0.7784], ["P", 0.921, 0.2653, 0.8716], ["O", 0.5363, 0.593, 0.3988], ["O", 0.8485, 0.7338, 0.5941], ["O", 0.4828, 0.2579, 0.7534], ["O", 0.4881, 0.0593, 0.5372], ["O", 0.4618, 0.4798, 0.9092], ["P", 0.9968, 0.6283, 0.5065], ["O", 0.7487, 0.3664, 0.261], ["O", 0.7326, 0.5666, 0.2782], ["P", 0.7351, 0.9931, 0.7132], ["O", 0.0645, 0.1711, 0.7936], ["O", 0.2061, 0.832, 0.8005], ["O", 0.9776, 0.7462, 0.5225], ["O", 0.5915, 0.9187, 0.7391], ["O", 0.8639, 0.266, 0.2172], ["P", 0.6902, 0.6887, 0.4031], ["O", 0.1216, 0.6927, 0.474], ["P", 0.1991, 0.179, 0.8237], ["O", 0.2898, 0.4461, 0.6569], ["O", 0.0735, 0.0761, 0.3121], ["O", 0.7746, 0.3116, 0.6461], ["P", 0.4017, 0.7309, 0.593], ["O", 0.8868, 0.2879, 0.306], ["P", 0.1112, 0.6102, 0.5972], ["P", 0.2517, 0.6204, 0.7429], ["O", 0.9809, 0.67, 0.3932], ["O", 0.301, 0.0941, 0.6945], ["O", 0.6066, 0.9064, 0.4738], ["O", 0.1315, 0.5592, 0.7807], ["O", 0.9148, 0.2003, 0.6235], ["P", 0.4168, 0.465, 0.3745], ["O", 0.0554, 0.2862, 0.8924], ["O", 0.7527, 0.6311, 0.4376], ["O", 0.7299, 0.2857, 0.5422], ["O", 0.8688, 0.526, 0.4791], ["P", 0.6077, 0.166, 0.5599], ["O", 0.2588, 0.0739, 0.3591], ["O", 0.3621, 0.5776, 0.584], ["O", 0.2873, 0.3228, 0.8338], ["O", 0.7338, 0.0537, 0.4027], ["P", 0.7807, 0.1748, 0.6338], ["O", 0.0242, 0.918, 0.7437], ["O", 0.3749, 0.7353, 0.7715], ["O", 0.2972, 0.2629, 0.2917], ["O", 0.1319, 0.8513, 0.8859], ["O", 0.0822, 0.295, 0.7089], ["O", 0.0414, 0.654, 0.6283], ["P", 0.1025, 0.7837, 0.8366], ["P", 0.9128, 0.0798, 0.7983], ["O", 0.202, 0.3212, 0.5773], ["O", 0.5344, 0.3413, 0.2923], ["O", 0.963, 0.7774, 0.8219], ["O", 0.5073, 0.65, 0.4877], ["O", 0.2573, 0.7189, 0.5785], ["O", 0.9553, 0.7405, 0.3097], ["O", 0.7294, 0.8295, 0.4162], ["O", 0.7893, 0.7186, 0.7629], ["O", 0.1789, 0.5012, 0.4781], ["P", 0.6323, 0.9176, 0.4155], ["P", 0.6186, 0.3809, 0.7345], ["O", 0.2523, 0.981, 0.2771], ["P", 0.3305, 0.1863, 0.7332], ["O", 0.3567, 0.7583, 0.4779], ["P", 0.6944, 0.4224, 0.3009], ["P", 0.1417, 0.2031, 0.2793], ["O", 0.0709, 0.4739, 0.2564], ["O", 0.1849, 0.8334, 0.3449], ["O", 0.62, 0.5855, 0.828], ["O", 0.7263, 0.5939, 0.5238], ["P", 0.7778, 0.2404, 0.2627], ["O", 0.8623, 0.128, 0.8408], ["O", 0.3361, 0.1468, 0.2065], ["O", 0.3178, 0.3171, 0.7219], ["O", 0.5949, 0.3561, 0.6793], ["O", 0.6588, 0.1098, 0.2678], ["O", 0.5635, 0.6933, 0.7573], ["O", 0.3126, 0.6644, 0.3191], ["O", 0.4546, 0.7916, 0.6384], ["O", 0.7314, 0.4875, 0.6099], ["O", 0.6056, 0.6181, 0.6229], ["P", 0.7212, 0.5168, 0.4771], ["H", 0.3104, 0.0504, 0.2533], ["H", 0.9503, 0.3529, 0.219], ["H", 0.4086, 0.239, 0.2034], ["H", 0.2545, 0.1536, 0.2055], ["H", 0.534, 0.5403, 0.8885], ["H", 0.1361, 0.3757, 0.884], ["H", 0.3946, 0.4192, 0.8867], ["H", 0.1452, 0.9451, 0.8812]]}, "structure_after_r2scan": {"lattice_angstrom": [[11.424, 0.0, 0.0], [-5.712, 9.894, 0.0], [0.0, 0.0, 28.324]], "sites_fractional": [["W", 0.1201, 0.6711, 0.0582], ["Se", 0.7873, 0.3401, 0.9995], ["Se", 0.7864, 0.3385, 0.117], ["W", 0.2859, 0.0034, 0.0578], ["Se", 0.9528, 0.6712, 0.9995], ["Se", 0.9536, 0.6714, 0.1174], ["W", 0.1203, 0.1712, 0.0585], ["Se", 0.7868, 0.8378, 0.9995], ["Se", 0.7865, 0.8378, 0.1175], ["W", 0.2865, 0.5041, 0.0581], ["Se", 0.9531, 0.1707, 0.9998], ["Se", 0.9534, 0.1712, 0.1172], ["W", 0.4539, 0.8383, 0.0582], ["Se", 0.1199, 0.5044, 0.9991], ["Se", 0.1201, 0.5044, 0.1173], ["W", 0.4533, 0.3395, 0.0577], ["Se", 0.1194, 0.0045, 0.9992], ["Se", 0.1207, 0.0047, 0.1174], ["W", 0.6199, 0.6711, 0.0584], ["Se", 0.2853, 0.337, 0.9992], ["Se", 0.287, 0.3382, 0.1173], ["W", 0.7864, 0.0042, 0.0584], ["Se", 0.4532, 0.6711, 0.9993], ["Se", 0.453, 0.6713, 0.1172], ["W", 0.6223, 0.1714, 0.0576], ["Se", 0.2869, 0.8373, 0.9991], ["Se", 0.2869, 0.8378, 0.1171], ["W", 0.786, 0.5051, 0.0586], ["Se", 0.4538, 0.1716, 0.999], ["Se", 0.4556, 0.1718, 0.1149], ["W", 0.9535, 0.8381, 0.0585], ["Se", 0.6204, 0.5053, 0.999], ["Se", 0.619, 0.5045, 0.1175], ["W", 0.9532, 0.3383, 0.0582], ["Se", 0.6209, 0.0043, 0.9988], ["Se", 0.6205, 0.0049, 0.1173], ["O", 0.2565, 0.1182, 0.7755], ["O", 0.2284, 0.6541, 0.6941], ["O", 0.7688, 0.7053, 0.352], ["O", 0.2918, 0.5041, 0.7424], ["O", 0.982, 0.3862, 0.829], ["O", 0.6658, 0.0983, 0.5995], ["O", 0.8353, 0.0927, 0.7566], ["P", 0.8647, 0.7587, 0.5389], ["O", 0.1059, 0.4642, 0.3494], ["P", 0.2618, 0.5756, 0.3595], ["O", 0.1269, 0.1269, 0.4048], ["O", 0.4723, 0.4948, 0.3203], ["O", 0.5206, 0.804, 0.3951], ["O", 0.7464, 0.4044, 0.7517], ["P", 0.5096, 0.7713, 0.4963], ["O", 0.7067, 0.4343, 0.3468], ["O", 0.814, 0.6563, 0.6768], ["P", 0.3246, 0.9645, 0.3287], ["O", 0.7868, 0.9131, 0.6932], ["P", 0.4288, 0.395, 0.2753], ["O", 0.563, 0.2452, 0.6005], ["P", 0.1415, 0.0429, 0.3703], ["P", 0.6732, 0.3568, 0.6302], ["O", 0.0464, 0.562, 0.5453], ["P", 0.0517, 0.3761, 0.3028], ["O", 0.8249, 0.8391, 0.2743], ["P", 0.1068, 0.5363, 0.8298], ["P", 0.9254, 0.8374, 0.7795], ["O", 0.4118, 0.3272, 0.3903], ["O", 0.0921, 0.2647, 0.3143], ["O", 0.7233, 0.1034, 0.6838], ["P", 0.2313, 0.3794, 0.706], ["O", 0.2227, 0.5513, 0.8562], ["O", 0.4115, 0.4527, 0.2326], ["P", 0.2546, 0.4475, 0.6052], ["O", 0.1366, 0.4855, 0.6094], ["O", 0.8703, 0.9291, 0.8067], ["O", 0.1394, 0.0569, 0.8536], ["O", 0.5066, 0.8121, 0.5499], ["O", 0.043, 0.8835, 0.3789], ["O", 0.4531, 0.9828, 0.3433], ["O", 0.5898, 0.5061, 0.7382], ["O", 0.862, 0.8722, 0.518], ["P", 0.5332, 0.8059, 0.7767], ["O", 0.6211, 0.3972, 0.4695], ["P", 0.2375, 0.6315, 0.4589], ["P", 0.8258, 0.7298, 0.299], ["O", 0.3165, 0.486, 0.3836], ["O", 0.2426, 0.6484, 0.4038], ["O", 0.5828, 0.8539, 0.8237], ["O", 0.0411, 0.6216, 0.8471], ["P", 0.7526, 0.6411, 0.6306], ["O", 0.1056, 0.1548, 0.2354], ["P", 0.0482, 0.759, 0.3553], ["O", 0.8383, 0.2686, 0.9024], ["P", 0.6368, 0.6203, 0.777], ["P", 0.9407, 0.2755, 0.871], ["O", 0.5592, 0.5848, 0.3992], ["O", 0.8704, 0.7419, 0.5923], ["O", 0.4891, 0.262, 0.7508], ["O", 0.5014, 0.0675, 0.5342], ["O", 0.424, 0.4783, 0.9073], ["P", 0.0153, 0.6314, 0.5051], ["O", 0.776, 0.3965, 0.2632], ["O", 0.7382, 0.5861, 0.2753], ["P", 0.7388, 0.9972, 0.7134], ["O", 0.0685, 0.1647, 0.789], ["O", 0.2091, 0.8403, 0.8048], ["O", 0.0013, 0.7522, 0.5212], ["O", 0.593, 0.9216, 0.7374], ["O", 0.8598, 0.2626, 0.2205], ["P", 0.71, 0.691, 0.4019], ["O", 0.1336, 0.6881, 0.4698], ["P", 0.2024, 0.1684, 0.8194], ["O", 0.3025, 0.4543, 0.6585], ["O", 0.0962, 0.0539, 0.317], ["O", 0.7794, 0.3158, 0.6456], ["P", 0.4173, 0.7374, 0.5942], ["O", 0.8938, 0.2988, 0.3093], ["P", 0.1245, 0.6128, 0.5971], ["P", 0.255, 0.6215, 0.7405], ["O", 0.9897, 0.6389, 0.3844], ["O", 0.3172, 0.1054, 0.6889], ["O", 0.6175, 0.9074, 0.4742], ["O", 0.1297, 0.5691, 0.7751], ["O", 0.9194, 0.204, 0.6231], ["P", 0.4364, 0.4571, 0.3747], ["O", 0.0755, 0.2917, 0.8892], ["O", 0.7804, 0.6334, 0.4336], ["O", 0.744, 0.291, 0.5408], ["O", 0.8839, 0.5276, 0.4798], ["P", 0.6191, 0.1735, 0.5581], ["O", 0.282, 0.0535, 0.3624], ["O", 0.3768, 0.584, 0.5855], ["O", 0.2941, 0.3117, 0.8287], ["O", 0.7438, 0.0467, 0.4018], ["P", 0.7857, 0.1789, 0.6337], ["O", 0.0239, 0.9119, 0.7436], ["O", 0.3759, 0.7383, 0.7694], ["O", 0.3023, 0.2634, 0.2963], ["O", 0.1178, 0.8343, 0.8901], ["O", 0.0856, 0.2976, 0.7057], ["O", 0.0466, 0.6504, 0.6267], ["P", 0.0999, 0.7817, 0.8389], ["P", 0.9177, 0.0805, 0.7978], ["O", 0.2222, 0.3268, 0.5795], ["O", 0.5432, 0.3541, 0.2759], ["O", 0.9604, 0.7738, 0.8223], ["O", 0.5212, 0.6516, 0.4894], ["O", 0.272, 0.7253, 0.5814], ["O", 0.9687, 0.7403, 0.3065], ["O", 0.7416, 0.8248, 0.4213], ["O", 0.7885, 0.7157, 0.7631], ["O", 0.1957, 0.4998, 0.4785], ["P", 0.6457, 0.9112, 0.4162], ["P", 0.6226, 0.3873, 0.7317], ["O", 0.2849, 0.9771, 0.2782], ["P", 0.3372, 0.1876, 0.73], ["O", 0.3681, 0.7568, 0.478], ["P", 0.6928, 0.4383, 0.2962], ["P", 0.1437, 0.1814, 0.2846], ["O", 0.0987, 0.4444, 0.2575], ["O", 0.1966, 0.8131, 0.3401], ["O", 0.6098, 0.5796, 0.8258], ["O", 0.7494, 0.6118, 0.5207], ["P", 0.7845, 0.258, 0.2664], ["O", 0.8766, 0.1333, 0.8412], ["O", 0.3531, 0.1533, 0.2175], ["O", 0.3191, 0.3165, 0.7218], ["O", 0.6, 0.3643, 0.676], ["O", 0.6554, 0.1395, 0.2752], ["O", 0.565, 0.6965, 0.755], ["O", 0.3329, 0.6554, 0.319], ["O", 0.4754, 0.801, 0.6387], ["O", 0.7437, 0.4947, 0.6074], ["O", 0.6253, 0.6334, 0.6174], ["P", 0.7403, 0.5257, 0.4761], ["H", 0.3312, 0.051, 0.2531], ["H", 0.955, 0.3355, 0.219], ["H", 0.4125, 0.1702, 0.1903], ["H", 0.2674, 0.1374, 0.2044], ["H", 0.493, 0.5583, 0.8918], ["H", 0.16, 0.3782, 0.8826], ["H", 0.3922, 0.4123, 0.882], ["H", 0.1361, 0.9287, 0.889]]}, "definitions": "The barrier for holes is the channel's valence edge less the insulator's, and that for electrons is the insulator's conduction edge less the channel's. By our own rule, the glass's valence edge passes over one filled level for every 20 anions, which in oxides usually puts it 0.2 to 0.7 eV under the highest, and with nitrogen can put it further. Its conduction edge passes over up to as many empty levels that are spread over fewer than ten atoms.", "run_times": ["r²SCAN and HSE06 on the channel in our DFT code, 2 runs (3 to 12 atoms): 24 to 45 s each on 16 vCPUs (AMD EPYC, Intel Xeon).", "melt, quench and vibrations of the glass with PET-MAD, 6 runs (112 atoms): 2,227 to 4,585 s each on 4 vCPUs (AMD EPYC).", "r²SCAN relaxation of the glass in our DFT code, 6 runs (112 atoms): 419 to 1,302 s each on 16 vCPUs (AMD EPYC, Intel Xeon).", "levels of the glass in our DFT code, once with HSE06 and twice with dielectric-dependent PBE0, 6 runs (112 atoms): 231 to 445 s each on 16 vCPUs (AMD EPYC, Intel Xeon).", "melt and quench of the film with PET-MAD, 16 runs (145 atoms): 1,246 to 2,628 s each on 4 vCPUs (AMD EPYC, Intel Xeon).", "relaxation of the sheet on the film with PET-MAD and D3, 16 runs (181 atoms): 452 to 1,243 s each on 4 vCPUs (AMD EPYC).", "r²SCAN+rVV10 relaxation of the stack in our DFT code, 16 runs (181 atoms): 85 to 375 s each on 16 vCPUs (AMD EPYC, Intel Xeon)."]}